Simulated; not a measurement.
{"material": "Cu(111) on ZnO(11−20) (wurtzite structure)", "family": "metal films on oxides and halides", "design": {"metal": "Cu(111)", "substrate": "ZnO(11-20)"}, "interface": "Cu(111) on ZnO(11−20) (wurtzite structure)", "metal_structure": "fcc", "model": "A clean film on a clean face, at 0 K. It is strained to a common cell with at least six of its atoms to a layer, and never to a smaller one or a multiple of that, even where the two lattices match, so it usually meets the face at many different sites. The work of adhesion is the work to part them, or twice the metal's surface energy if that is less. The contact angle follows from it by the Young–Dupré equation.", "method": "r²SCAN+rVV10 with PAW at 450 eV, in the DFT code. The learned potential PET-MAD searched for the face's reconstruction and the film's placing, and DFT relaxed the lowest that it found, with the ceramic's lower half held and the film's outer layers rigid. There is no dipole correction. Each material's crystal and surface energy, and an insulator's band edges, were calculated once beforehand, and aren't among this design's timed runs.", "check_against_measurements": {"summary": "The work of adhesion was compared with published wetting, mostly read at second hand (Harding 1970, Ogino 1973, Li 1992, Gladkikh 2015, and others). Nearly all is of liquid drops, whose works were divided by 0.78, the median ratio of the liquids' measured tensions to the calculated surface energies. On 46 pairs, changes were 0.73 J/m² off, against 0.84 for predicting none, but changes of substrate alone were no better than predicting none, and Fe, Co and Ni on silica came out about 1 J/m² too low. So the least change is supported only for a change of metal. A single contact angle, fitted to all pairs, does better, at 0.60. Pairs that reacted in the laboratory were left out, though some are allowed here, such as Ti on MgO. The angle was not scored, and the height and the barrier are unchecked. Three pairs that were found later, on Y₂O₃ and BaTiO₃, were missed by 0.4 to 0.6 J/m², and leave those figures nearly as they are. Only 16 of the listed crystals were compared, so the rest are unchecked, as are films of Sb, Bi and compounds.", "properties": {"work of adhesion": {"bar": "missed, with an error in a change of 0.73 J/m² where at most 0.45 was allowed, and 73% of signs right where 80% were needed", "least_change_taken_as_resolved": "0.8 J/m²"}}, "failed": {"a work of adhesion's change between two substrates": "an error in a change of 0.68 J/m², against a bar of 0.45 and 0.60 for predicting no change"}}, "warnings": ["A barrier below about 1 eV may be no barrier at all, since r²SCAN's Fermi level stops near its own conduction edge, which lies up to 0.8 eV below HSE06's."], "work_of_adhesion_J_per_m2": 1.43, "work_to_part_J_per_m2": 1.43, "work_to_part_before_sides_relax_J_per_m2": 1.96, "work_to_part_by_PET_MAD_J_per_m2": 1.1, "given_back_as_sides_relax_J_per_m2": {"film": 0.17, "ceramic": 0.36}, "contact_angle_degrees": 103, "metal_surface_energy_J_per_m2": 1.85, "ceramic_surface_energy_mean_of_both_faces_J_per_m2": 1.36, "first_layer_above_highest_ceramic_atom_angstrom": 2.05, "first_layer_to_nearest_ceramic_atom": {"Cu–Zn": {"least_angstrom": 2.38, "mean_angstrom": 2.62, "film_atoms": 16, "film_atoms_near_the_least": 11, "near_means_within_angstrom": 0.35}, "Cu–O": {"least_angstrom": 2.07, "mean_angstrom": 2.63, "film_atoms": 16, "film_atoms_near_the_least": 6, "near_means_within_angstrom": 0.35}}, "in_the_top_angstrom_of_a_cell_of_the_bare_face": "2 O and 2 Zn", "area_angstrom2": 87.1, "film_principal_strains": [0.0317, -0.0393], "angle_as_laid_between_film_shortest_in_plane_bond_and_face_shortest_repeat_degrees": 0.0, "k_mesh": [5, 2, 1], "electron_barrier_with_HSE06_edges_eV": 0.36, "ceramic_HSE06_gap_on_its_mesh_eV": 2.56, "barrier_range_over_the_middle_atoms_eV": 0.14, "barrier_definition": "The bulk's HSE06 conduction edge, lined up on the electrostatic potential at the slab's middle atoms, less the slab's r²SCAN+rVV10 Fermi level. The range is the span of those atoms' line-ups. That span is between single sites of a thin, relaxed slab, and isn't the mean's error. In 173 test designs the innermost atoms alone moved the mean by at most about 0.25 eV.", "bulk_HSE06_and_r2SCAN_edges_seconds_on_16_CPUs": 14, "structure_relaxed_by_PET_MAD": {"cell_angstrom": [[0.0, 5.195, 0.0], [-16.758, 0.0, 0.0], [0.0, 0.0, 27.385]], "elements": ["Zn", "Zn", "Zn", "Zn", "Zn", "Zn", "O", "O", "O", "O", "O", "O", "Zn", "Zn", "Zn", "Zn", "Zn", "Zn", "O", "O", "O", "O", "O", "O", "Zn", "Zn", "Zn", "Zn", "Zn", "Zn", "O", "O", "O", "O", "O", "O", "Zn", "Zn", "Zn", "O", "O", "O", "Zn", "Zn", "Zn", "O", "O", "O", "Zn", "Zn", "Zn", "O", "O", "O", "Zn", "Zn", "Zn", "O", "O", "O", "Zn", "Zn", "Zn", "Zn", "Zn", "Zn", "O", "O", "O", "O", "O", "O", "Cu", "Cu", "Cu", "Cu", "Cu", "Cu", "Cu", "Cu", "Cu", "Cu", "Cu", "Cu", "Cu", "Cu", "Cu", "Cu", "Cu", "Cu", "Cu", "Cu", "Cu", "Cu", "Cu", "Cu", "Cu", "Cu", "Cu", "Cu", "Cu", "Cu", "Cu", "Cu", "Cu", "Cu", "Cu", "Cu", "Cu", "Cu", "Cu", "Cu", "Cu", "Cu", "Cu", "Cu", "Cu", "Cu", "Cu", "Cu", "Cu", "Cu", "Cu", "Cu", "Cu", "Cu", "Cu", "Cu", "Cu", "Cu", "Cu", "Cu", "Cu", "Cu", "Cu", "Cu"], "positions_angstrom": [[-3.511, 5.082, 5.737], [-9.097, 5.082, 5.737], [-14.683, 5.082, 5.737], [-2.074, 2.484, 5.732], [-7.66, 2.484, 5.732], [-13.246, 2.484, 5.732], [-3.763, 3.254, 5.5], [-9.349, 3.254, 5.5], [-14.935, 3.254, 5.5], [-1.825, 0.658, 5.5], [-7.411, 0.658, 5.5], [-12.997, 0.658, 5.5], [-0.907, 0.022, 7.08], [-6.493, 0.022, 7.08], [-12.079, 0.022, 7.08], [-4.68, 2.621, 7.082], [-10.267, 2.621, 7.082], [-15.853, 2.621, 7.082], [-0.948, 3.245, 7.118], [-6.534, 3.245, 7.118], [-12.12, 3.245, 7.118], [-4.639, 0.648, 7.119], [-10.225, 0.648, 7.119], [-15.811, 0.648, 7.119], [-3.724, 5.194, 8.748], [-9.31, 5.194, 8.748], [-14.896, 5.194, 8.748], [-1.862, 2.596, 8.748], [-7.448, 2.596, 8.748], [-13.034, 2.596, 8.748], [-3.724, 3.222, 8.748], [-9.31, 3.222, 8.748], [-14.896, 3.222, 8.748], [-1.862, 0.624, 8.748], [-7.448, 0.624, 8.748], [-13.034, 0.624, 8.748], [-0.93, 5.186, 10.35], [-6.508, 5.185, 10.336], [-12.106, 5.201, 10.352], [-0.934, 3.21, 10.374], [-6.52, 3.208, 10.384], [-12.1, 3.224, 10.37], [-4.652, 2.591, 10.352], [-10.234, 2.605, 10.356], [-15.829, 2.584, 10.338], [-4.644, 0.615, 10.377], [-10.241, 0.628, 10.372], [-15.818, 0.607, 10.389], [-3.72, -0.004, 11.999], [-9.318, 0.016, 11.987], [-14.885, -0.026, 12.0], [-3.709, 3.218, 11.988], [-9.304, 3.236, 11.998], [-14.882, 3.196, 11.97], [-1.85, 2.589, 12.0], [-7.446, 2.581, 12.001], [-13.014, 2.612, 11.992], [-1.857, 0.615, 11.997], [-7.454, 0.608, 11.964], [-13.029, 0.636, 11.998], [-0.982, 5.177, 13.593], [-6.544, 5.14, 13.523], [-12.08, 5.291, 13.592], [-4.582, 2.596, 13.589], [-10.221, 2.696, 13.611], [-15.795, 2.524, 13.524], [-0.857, 3.215, 13.558], [-6.509, 3.16, 13.631], [-12.125, 3.295, 13.595], [-4.72, 0.634, 13.546], [-10.183, 0.697, 13.607], [-15.814, 0.544, 13.637], [-17.396, 6.135, 15.841], [-32.035, 4.872, 15.455], [-21.565, 6.062, 15.595], [-19.446, 4.816, 15.684], [-17.393, 8.667, 15.617], [-31.977, 7.472, 15.856], [-25.791, 6.086, 15.391], [-23.736, 4.852, 15.866], [-21.557, 8.742, 15.842], [-19.511, 7.42, 15.672], [-29.94, 6.113, 15.74], [-27.847, 4.805, 15.838], [-25.776, 8.676, 15.749], [-23.683, 7.452, 15.463], [-29.921, 8.696, 15.403], [-27.878, 7.392, 15.867], [-17.974, 7.444, 17.784], [-32.615, 6.102, 17.782], [-22.181, 7.385, 17.738], [-20.076, 6.123, 17.738], [-17.987, 4.807, 17.778], [-32.666, 8.762, 17.736], [-26.362, 7.409, 17.776], [-24.288, 6.194, 17.708], [-22.172, 4.854, 17.8], [-20.071, 8.717, 17.781], [-30.516, 7.432, 17.775], [-28.468, 6.095, 17.832], [-26.317, 4.846, 17.756], [-24.248, 8.693, 17.784], [-30.566, 4.762, 17.65], [-28.459, 8.726, 17.816], [-18.566, 8.723, 19.829], [-16.471, 7.424, 19.829], [-22.756, 8.723, 19.829], [-20.661, 7.424, 19.829], [-18.566, 6.125, 19.829], [-16.471, 4.826, 19.829], [-26.945, 8.723, 19.829], [-24.851, 7.424, 19.829], [-22.756, 6.125, 19.829], [-20.661, 4.826, 19.829], [-31.135, 8.723, 19.829], [-29.04, 7.424, 19.829], [-26.945, 6.125, 19.829], [-24.851, 4.826, 19.829], [-31.135, 6.125, 19.829], [-29.04, 4.826, 19.829], [-17.17, 6.125, 21.885], [-31.833, 4.826, 21.885], [-21.359, 6.125, 21.885], [-19.264, 4.826, 21.885], [-17.17, 8.723, 21.885], [-31.833, 7.424, 21.885], [-25.549, 6.125, 21.885], [-23.454, 4.826, 21.885], [-21.359, 8.723, 21.885], [-19.264, 7.424, 21.885], [-29.738, 6.125, 21.885], [-27.644, 4.826, 21.885], [-25.549, 8.723, 21.885], [-23.454, 7.424, 21.885], [-29.738, 8.723, 21.885], [-27.644, 7.424, 21.885]]}, "structure_relaxed_by_DFT": {"cell_angstrom": [[0.0, 5.195, 0.0], [-16.758, 0.0, 0.0], [0.0, 0.0, 27.385]], "elements": ["Zn", "Zn", "Zn", "Zn", "Zn", "Zn", "O", "O", "O", "O", "O", "O", "Zn", "Zn", "Zn", "Zn", "Zn", "Zn", "O", "O", "O", "O", "O", "O", "Zn", "Zn", "Zn", "Zn", "Zn", "Zn", "O", "O", "O", "O", "O", "O", "Zn", "Zn", "Zn", "O", "O", "O", "Zn", "Zn", "Zn", "O", "O", "O", "Zn", "Zn", "Zn", "O", "O", "O", "Zn", "Zn", "Zn", "O", "O", "O", "Zn", "Zn", "Zn", "Zn", "Zn", "Zn", "O", "O", "O", "O", "O", "O", "Cu", "Cu", "Cu", "Cu", "Cu", "Cu", "Cu", "Cu", "Cu", "Cu", "Cu", "Cu", "Cu", "Cu", "Cu", "Cu", "Cu", "Cu", "Cu", "Cu", "Cu", "Cu", "Cu", "Cu", "Cu", "Cu", "Cu", "Cu", "Cu", "Cu", "Cu", "Cu", "Cu", "Cu", "Cu", "Cu", "Cu", "Cu", "Cu", "Cu", "Cu", "Cu", "Cu", "Cu", "Cu", "Cu", "Cu", "Cu", "Cu", "Cu", "Cu", "Cu", "Cu", "Cu", "Cu", "Cu", "Cu", "Cu", "Cu", "Cu", "Cu", "Cu", "Cu", "Cu"], "positions_angstrom": [[-3.511, 5.082, 5.737], [-9.097, 5.082, 5.737], [-14.683, 5.082, 5.737], [-2.074, 2.484, 5.732], [-7.66, 2.484, 5.732], [-13.246, 2.484, 5.732], [-3.763, 3.254, 5.5], [-9.349, 3.254, 5.5], [-14.935, 3.254, 5.5], [-1.825, 0.658, 5.5], [-7.411, 0.658, 5.5], [-12.997, 0.658, 5.5], [-0.907, 0.022, 7.08], [-6.493, 0.022, 7.08], [-12.079, 0.022, 7.08], [-4.68, 2.621, 7.082], [-10.267, 2.621, 7.082], [-15.853, 2.621, 7.082], [-0.948, 3.245, 7.118], [-6.534, 3.245, 7.118], [-12.12, 3.245, 7.118], [-4.639, 0.648, 7.119], [-10.225, 0.648, 7.119], [-15.811, 0.648, 7.119], [-3.724, 5.194, 8.748], [-9.31, 5.194, 8.748], [-14.896, 5.194, 8.748], [-1.862, 2.596, 8.748], [-7.448, 2.596, 8.748], [-13.034, 2.596, 8.748], [-3.724, 3.222, 8.748], [-9.31, 3.222, 8.748], [-14.896, 3.222, 8.748], [-1.862, 0.624, 8.748], [-7.448, 0.624, 8.748], [-13.034, 0.624, 8.748], [-0.928, 5.183, 10.356], [-6.505, 5.183, 10.342], [-12.103, 5.196, 10.356], [-0.931, 3.211, 10.357], [-6.516, 3.21, 10.365], [-12.094, 3.226, 10.349], [-4.651, 2.586, 10.358], [-10.232, 2.6, 10.363], [-15.829, 2.583, 10.347], [-4.644, 0.615, 10.361], [-10.242, 0.628, 10.354], [-15.819, 0.61, 10.371], [-3.724, -0.004, 11.999], [-9.318, 0.017, 11.982], [-14.887, -0.016, 11.999], [-3.7, 3.221, 11.967], [-9.294, 3.239, 11.977], [-14.87, 3.208, 11.949], [-1.841, 2.591, 12.0], [-7.432, 2.588, 12.002], [-13.004, 2.615, 11.986], [-1.862, 0.619, 11.976], [-7.455, 0.617, 11.944], [-13.028, 0.641, 11.98], [-0.993, 5.199, 13.593], [-6.567, 5.166, 13.531], [-12.087, 5.299, 13.584], [-4.566, 2.608, 13.583], [-10.202, 2.698, 13.6], [-15.767, 2.551, 13.528], [-0.834, 3.237, 13.523], [-6.481, 3.182, 13.599], [-12.1, 3.307, 13.557], [-4.736, 0.649, 13.515], [-10.19, 0.703, 13.575], [-15.829, 0.57, 13.605], [-17.385, 6.156, 15.813], [-32.024, 4.864, 15.422], [-21.555, 6.078, 15.568], [-19.428, 4.827, 15.648], [-17.367, 8.687, 15.59], [-31.971, 7.463, 15.84], [-25.766, 6.1, 15.374], [-23.72, 4.851, 15.858], [-21.539, 8.765, 15.813], [-19.497, 7.434, 15.628], [-29.928, 6.123, 15.719], [-27.837, 4.807, 15.799], [-25.764, 8.694, 15.714], [-23.661, 7.449, 15.443], [-29.917, 8.703, 15.375], [-27.86, 7.396, 15.829], [-17.955, 7.455, 17.748], [-32.6, 6.103, 17.747], [-22.152, 7.391, 17.702], [-20.051, 6.127, 17.705], [-17.964, 4.81, 17.739], [-32.642, 8.767, 17.708], [-26.339, 7.408, 17.735], [-24.262, 6.195, 17.699], [-22.148, 4.859, 17.768], [-20.048, 8.723, 17.748], [-30.494, 7.442, 17.743], [-28.445, 6.1, 17.791], [-26.297, 4.851, 17.717], [-24.226, 8.686, 17.75], [-30.541, 4.775, 17.642], [-28.433, 8.728, 17.779], [-18.594, 8.722, 19.782], [-16.5, 7.424, 19.782], [-22.784, 8.722, 19.782], [-20.689, 7.424, 19.782], [-18.594, 6.125, 19.782], [-16.5, 4.826, 19.782], [-26.974, 8.722, 19.782], [-24.879, 7.424, 19.782], [-22.784, 6.125, 19.782], [-20.689, 4.826, 19.782], [-31.163, 8.722, 19.782], [-29.068, 7.424, 19.782], [-26.974, 6.125, 19.782], [-24.879, 4.826, 19.782], [-31.163, 6.125, 19.782], [-29.068, 4.826, 19.782], [-17.198, 6.125, 21.838], [-31.862, 4.826, 21.838], [-21.388, 6.125, 21.838], [-19.293, 4.826, 21.838], [-17.198, 8.722, 21.838], [-31.862, 7.424, 21.838], [-25.577, 6.125, 21.838], [-23.482, 4.826, 21.838], [-21.388, 8.722, 21.838], [-19.293, 7.424, 21.838], [-29.767, 6.125, 21.838], [-27.672, 4.826, 21.838], [-25.577, 8.722, 21.838], [-23.482, 7.424, 21.838], [-29.767, 8.722, 21.838], [-27.672, 7.424, 21.838]]}, "run_times": ["search of a film's placings with PET-MAD (136 atoms): 117 s on 16 vCPUs (AMD EPYC).", "r²SCAN+rVV10 relaxation of a slab, 5 runs (64 to 136 atoms): 39 to 359 s each on 16 vCPUs (AMD EPYC, Intel Xeon).", "r²SCAN+rVV10 levels of a slab (136 atoms): 141 s on 16 vCPUs (AMD EPYC)."]}